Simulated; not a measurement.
{"fragment": "CNCO", "formula": "C2NO", "face": "Co(0001)", "about": "Part of a network of reactions for the thermal atomic layer deposition of Co on itself. The slab was cut from the crystal at rev-vdW-DF2's lattice (a = 2.478, c = 4.003 Å), and is 6.0 Å thick, with its lowest 50% of atoms held. It's a magnet in rev-vdW-DF2, with up to 1.7 μB on an atom, and the learned potentials that proposed its structures take no spin. In rev-vdW-DF2's tests of this slab with Cl, CO and an adatom, a finer k-mesh than the energies' moved an energy of adsorption by up to 0.02 eV (1.2%), a wider cell (where the site was the same) by 0.01 eV (0.7%), and more held layers by 0.02 eV (0.9%), where the percentages are of those energies' mean size. r²SCAN+rVV10 makes the clean slab a stronger magnet than rev-vdW-DF2 does (1.80 μB an atom against 1.67), and can stand apart on it: counted from CH₄ and H₂, it puts a C atom 0.67 eV higher, against at most 0.13 on the pure metals without spin.", "method": "Plane-wave PAW DFT. rev-vdW-DF2 made the structures and vibrations, from starts that learned potentials proposed, and r²SCAN+rVV10, optB88-vdW and RPBE are single points on those structures. optB88-vdW is close kin to rev-vdW-DF2, so their agreement shows little, and RPBE has no dispersion, so it binds large fragments too weakly. A star marks what is adsorbed. Each fragment is alone in its cell on a clean face, where a film that grows is crowded and rough. Energies are electronic, with no zero-point energy unless they say so. The slab is Co64, with its lowest 32 atoms held, in a cell of 0.85 nm² by 25 Å, with a dipole correction. Its k-mesh is 2×2 shifted for structures and 3×3 shifted for energies, which are extrapolated from a Gaussian smearing of 0.2 eV. Each energy had a search for lower electronic states. rev-vdW-DF2's also tested for a magnet, and the other methods have spin only where it found one. Free molecules and solids were relaxed in rev-vdW-DF2 too, in cells and meshes of their own, and each method has one cutoff for them and the slab. Atoms count as bonded within 1.22 times the sum of their covalent radii plus 0.1 Å, and hollows of different stacking aren't told apart. Wavenumbers are with the slab held still, so by the reduced mass the stretch of a bond to one of its atoms is too low, by up to about half where that atom is much the lighter.", "search": "The learned potential PET-MAD relaxed 112 starts, which were made by docking it at random sites. It then tried 64 changes to the lowest. Another learned potential relaxed 144 more starts. DFT relaxed 5 of the proposed structures.", "known_errors": ["Against 9 binding energies of H, O and small molecules on Ru, Rh and Ir, derived from measurements, the mean absolute error was 0.33 eV (29% of the mean size) in rev-vdW-DF2, 0.49 (43%) in r²SCAN+rVV10, 0.33 (29%) in optB88-vdW and 0.29 (25%) in RPBE. In rev-vdW-DF2, all of them were too strong. RPBE's error is mostly that of NH₃ and two alkanes, which it binds too weakly or not at all. In rev-vdW-DF2, 7 differences between them of over 0.2 eV (0.61 on average) were 25% off, and 100% had the right sign. So rev-vdW-DF2 missed our pass mark (0.2 eV and 25%, with differences under 50% off and 85% right in sign). Trends between faces are barely tested. No measured case had a halogen, a precursor or a large ligand, or was on Mo or a compound.", "No measured case had B, Si, P, a bare cluster or a C–C scission, and the error in an energy of formation grows with each atom.", "A random 75 early fragments were searched again, about three times as hard and from another seed. In rev-vdW-DF2 that found a state over 0.1 eV lower (3% of a mean formation energy) in 6 of them, by at most 0.8 eV. The larger ones among them had had about 50 to 65 starts on PET-MAD, where later ones have 112."], "first_starts_that_became_something_else_on_PET-MAD": {"CN* + CO*": 21, "NCCO*": 1}, "formation_energy_eV": {"reaction": "2 CH4(g) + NH3(g) + H2O(g) → CNCO* + 6.5 H2(g)", "rev-vdW-DF2": 3.94, "r²SCAN+rVV10": 4.87, "optB88-vdW": 3.86, "RPBE": 4.78, "range": "1.01 eV, 23% of their mean size (1.01 eV without RPBE)", "signs": "agree"}, "in_rev-vdW-DF2": {"bonded": "C to 3 Co", "bonds_to_the_slab_Å": {"C1–Co(s)": [1.88, 1.89, 1.89]}, "own_bonds_Å": {"C1–N2": 1.34, "N2–C3": 1.21, "C3–O4": 1.18}, "bader_charge_e": -0.45, "bader_charges_e": {"C1": 0.07, "N2": -1.41, "C3": 1.94, "O4": -1.05}, "work_function_eV": {"clean": 5.21, "with_it": 5.32}, "d_band_centre_of_the_bonded_atoms_when_clean_eV": -1.39, "moment_of_the_cell_μB": {"clean": 106.89, "with_it": 104.97}, "largest_move_of_a_slab_atom_Å": 0.06, "wavenumbers_cm-1": "7 26 139 154 287 382 404 503 525 1004 1529 2315", "poses_and_their_eV_above_it_on_the_structures_mesh": [["C to 3 Co", 0.0], ["C to 3 Co (×2); N to 1 Co; O to 1 Co", 0.22], ["C to 3 Co (×2); N to 1 Co; O to 1 Co", 0.34], ["C to 3 Co; N to 1 Co; C to 1 Co", 0.37]], "structure_Å": "C1 0.00 0.00 1.25; N2 -0.02 0.00 2.59; C3 0.43 0.19 3.69; O4 0.78 0.34 4.80; Co(s) -1.26 -0.73 0.05; Co(s) 1.27 -0.73 0.05; Co(s) 0.01 1.46 0.05"}, "run_times": ["a search for a fragment's poses with the learned potential PET-MAD (68 atoms): 460 s on 16 vCPUs (Intel Xeon).", "relaxations with a learned potential, and not DFT (68 atoms): 24 s on one shared H100.", "rev-vdW-DF2 relaxation of a slab, 6 runs (64 to 68 atoms): 82 to 808 s each on 16 vCPUs (AMD EPYC, Intel Xeon).", "rev-vdW-DF2 single point on a slab, with a search for lower electronic states, 3 runs (64 to 68 atoms): 125 to 625 s each on 16 vCPUs (AMD EPYC, Intel Xeon).", "r²SCAN+rVV10 single point on a slab, with a search for lower electronic states, 2 runs (64 to 68 atoms): 301 to 333 s each on 16 vCPUs (AMD EPYC).", "optB88-vdW single point on a slab, with a search for lower electronic states, 2 runs (64 to 68 atoms): 136 to 284 s each on 16 vCPUs (AMD EPYC, Intel Xeon).", "RPBE single point on a slab, with a search for lower electronic states, 2 runs (64 to 68 atoms): 103 to 555 s each on 16 vCPUs (AMD EPYC, Intel Xeon).", "rev-vdW-DF2 force constants of an adsorbate by finite differences in the DFT code (68 atoms): 643 s on 16 vCPUs (AMD EPYC)."]}